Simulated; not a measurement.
{"formula": "Ba2PtSbN", "space_group": "P4/mmm", "property": "electric field gradients and quadrupole couplings", "method": {"name": "r²SCAN+rVV10", "program": "dft", "known_error": "In our tests on 74 crystals, 83 quadrupole couplings of various elements lay typically 10% from the measured ones, and within 25% four times in five, though small ones can be far off."}, "notes": ["The gradients are for atoms at rest. Vzz is the tensor's principal value of largest size. A coupling is the size of eQVzz/h, for the isotope's tabulated quadrupole moment Q (Stone, IAEA, INDC(NDS)-0833, 2021).", "Spin–orbit coupling is left out, which can move the gradients at and beside Pt and Sb. In our tests it moved some heavy elements' by next to nothing, and Bi's in Bi₂Se₃ by over half."], "caution": "Some of these results are doubtful; see the notes after them.", "structure": {"cell": {"a": 6.025, "c": 3.77}, "sites": [["Ba", "2e", 0, 0.5, 0.5], ["Pt", "1a", 0, 0, 0], ["Sb", "1c", 0.5, 0.5, 0], ["N", "1b", 0, 0, 0.5]], "relaxed_in": "r²SCAN+rVV10", "starting_structure": "a calculated one from the Alexandria database"}, "values": {"sites": {"Ba": {"Vzz_1e21_V_per_m2": 12.2, "asymmetry": 0.08, "isotope": "137Ba", "quadrupole_coupling_size_MHz": 69.8, "highest_NQR_line_MHz": 34.9}, "Pt": {"Vzz_1e21_V_per_m2": null}, "Sb": {"Vzz_1e21_V_per_m2": 36.0, "asymmetry": 0.0, "Vzz_axis": "along c (towards a neighbouring Sb)", "isotope": "121Sb", "quadrupole_coupling_size_MHz": 473, "highest_NQR_line_MHz": 142}, "N": {"Vzz_1e21_V_per_m2": -2.56, "asymmetry": 0.0, "isotope": "14N", "quadrupole_coupling_size_MHz": 1.27, "highest_NQR_line_MHz": 0.951}}}, "ground_state": {"method": "r²SCAN+rVV10", "program": "dft", "energy_above_hull_meV_per_atom": 73, "magnetic_order": "none"}, "notes_on_the_results": {"notes": ["In 10²¹ V/m², Vzz comes out as −51.0 (asymmetry 0.00) at Pt. That isn't given as a value, since it's what is left of large parts that cancel, on which our codes have disagreed.", "By Löwdin's projections, Sb's p orbital along the axis of Vzz holds 1.05 electrons, and the two across it 1.35 each on average. These counts move charge from anions to cations, so they compare only between sites with like neighbours, and to about 0.03 electron. In our tests such counts followed large changes of a gradient, but not always those of about 10%.", "At Ba and N, a coarser mesh of k-points may change the gradient by up to a quarter, or by 0.04 × 10²¹ V/m² where it is small."]}, "run_times": {"this_property": ["r²SCAN+rVV10 single point with electric field gradients (5 atoms, 2,800 k-points): 17 s on 16 vCPUs (Intel Xeon).", "r²SCAN+rVV10 single point with electric field gradients (5 atoms, 1,408 k-points): 28 s on 4 vCPUs (Intel Xeon).", "r²SCAN+rVV10 single point (5 atoms, 576 k-points): 13 s on 4 vCPUs (Intel Xeon).", "Together these used 7.3 vCPU-minutes."]}}